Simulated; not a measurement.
{"formula": "C6H4MoN6O8Zn2", "space_group": "I-42m", "property": "Pockels effect", "method": {"name": "r²SCAN perturbation theory for χ⁽²⁾, the Raman tensors and the Born charges, and r²SCAN+rVV10 finite displacements for the vibrations at Γ, in a clamped cell at 0 K and at low optical frequency", "program": "The DFT code, with our own scripts for combining those by Veithen, Gonze and Ghosez's formula", "known_error": "In our tests on ten bulk crystals with gaps over 1.5 eV in r²SCAN, a main entry was typically 16% from the measured one and 0.6 to 1.3 times it, but three or four times off against films of AlN and GaN, and other entries were rougher."}, "notes": ["r is in Voigt's notation, with x, y and z along a, b and c. Symmetry gives the entries that aren't listed, and all change sign in the inverted crystal.", "Each largest value is over all polarisations of the light and directions of the field. The field's sense, which isn't given, is the one that makes r positive, and its parts' signs follow that.", "A field E changes the refractive index n by −n³rE/2.", "The groups that contain hydrogen are held in one orientation here. In a real crystal such groups often turn or are disordered, which can average their share of the effect away.", "A direction in square brackets is a lattice vector's.", "r²SCAN can make the gap of an oxide of Zn far too narrow and the electrons' response too large, as in our tests it made ZnO's d₃₃ three times what Zu et al. (arXiv:2304.14532) measured.", "The remaining notes are on the crystal's structure and ground state.", "The gap in r²SCAN+rVV10 is typically 20 to 30% too narrow, by our tests."], "caution": "The crystal's structure or ground state is in some doubt; see the notes after the results.", "structure": {"cell": {"a": 13.577, "c": 9.349}, "sites": [["Zn", "8f", 0.3052, 0, 0], ["Mo", "4d", 0, 0.5, 0.25], ["C", "8i", 0.1655, 0.1655, 0.0029], ["C", "16j", 0.1621, 0.2345, 0.7986], ["O", "16j", 0.0424, 0.4017, 0.1433], ["O", "16j", 0.0744, 0.1881, 0.2034], ["N", "8i", 0.141, 0.141, 0.1456], ["N", "16j", 0.1188, 0.2357, 0.9294], ["H", "16j", 0.1392, 0.2842, 0.7149]], "relaxed_in": "r²SCAN+rVV10", "starting_structure": "a measured one from the Crystallography Open Database"}, "values": {"largest_r_pm_per_V": 0.55, "largest_n3r_pm_per_V": 1.96, "largest_n3r_over_the_permittivity_along_the_field_pm_per_V": 0.56, "of_the_largest_r": {"light_polarised": "along [110]", "field": "along c", "electrons_part_pm_per_V": 0.2, "ions_part_pm_per_V": 0.35, "clamped_permittivity_along_the_field": 3.49, "vibrations_that_give_most": [{"frequency_cm-1": 85, "part_pm_per_V": 0.55, "kinetic_energy": "32% on C, 19% on O, 19% on N, 15% on Zn and 11% on Mo"}, {"frequency_cm-1": 185, "part_pm_per_V": 0.33, "kinetic_energy": "51% on Zn, 28% on O and 21% on Mo"}, {"frequency_cm-1": 369, "part_pm_per_V": -0.24, "kinetic_energy": "88% on O"}]}, "r_pm_per_V": {"r63": 0.55, "r41": 0.21}, "electrons_parts_pm_per_V": {"r63": 0.2, "r41": 0.18}, "ions_parts_pm_per_V": {"r63": 0.35, "r41": 0.03}, "refractive_indices_for_light_polarised": {"across c": 1.525, "along c": 1.602}}, "ground_state": {"method": "r²SCAN+rVV10", "program": "dft", "energy_above_hull_meV_per_atom": 407, "magnetic_order": "none"}, "notes_on_the_results": {"notes": ["The electrons' response keeps r²SCAN's own gap, which is about 2.8 eV on its k-mesh, though a mesh can miss the band edges. The cell is clamped, as above its acoustic resonances, so the part that a piezoelectric strain adds is left out.", "An assumed error of 0.06 eV/Å² in the force constants could change the largest r by about 0.21 pm/V.", "The product n³r is largest for about the same light and field as r.", "The ratio of n³r to the clamped permittivity along the field is largest for about the same light and field as r.", "The remaining notes are on the crystal's structure and ground state.", "The crystal's relaxation moved far from the starting structure.", "Its volume ends 7% smaller and its cell's c ends 7% shorter than in the measured structure from which it began."]}, "run_times": {"this_property": ["r²SCAN DFPT Raman tensors and χ⁽²⁾ with their ground state (54 atoms, 3×3×3 k-mesh, further k-points of its own for the field's response): 4.5 min on 16 vCPUs (Intel Xeon).", "r²SCAN+rVV10 finite-difference Γ-point phonons with their ground state (54 atoms, 3×3×3 k-mesh): 22 min on 16 vCPUs (Intel Xeon).", "r²SCAN DFPT permittivity and Born charges with their ground state (54 atoms, 3×3×3 k-mesh, further k-points of its own for the field's response): 48 s on 16 vCPUs (Intel Xeon).", "Together these used 7.2 vCPU-hours."]}}